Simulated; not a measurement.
{"formula": "K2AgVCl6", "space_group": "C2/m", "property": "relaxed structure and formation energy", "method": {"name": "r²SCAN+U+rVV10 (U = 1 eV on V)", "program": "dft", "known_error": "On oxides and halides with a U in our tests, it missed measured formation enthalpies by 0.03 eV per atom and volumes by 2% on average. Its competing phases and elements may have used any of our builds. Put on one zero, their energies agreed within 0.13 meV per atom in nine of ten, but about one magnetic run in fifty ended in another state."}, "notes": ["A learned potential took the relaxation's first steps, and DFT finished it. No distortion of lower symmetry was looked for, except any that an order of spins or orbitals brings, so the crystal may be unstable against one.", "The hull is built from a list of measured and predicted phases of these elements, in the same method. Most of those were relaxed by a learned potential and then loosely by DFT, which in a few left the potential's cell as it was.", "The energies of the metals with a U, and of O₂, F₂ and Cl₂, each have a shift that is fitted to measured formation enthalpies.", "A label such as Cl1 counts that element's sites, in the structure's order.", "The formation energy is relative to bcc K, fcc Ag, V's fitted energy and Cl₂'s fitted energy.", "Its gap is called direct or indirect in the zone of the magnetic cell, which is twice as large as the crystal's primitive cell and folds its bands.", "In our tests on five chlorides and bromides, the gap in r²SCAN with a U was up to 1.5 eV too narrow.", "r²SCAN+U+rVV10 can choose the wrong magnetic order, or give one to a crystal that really has none.", "With a U, an order of the d orbitals can distort a crystal far more than it really does."], "caution": "Some of these results are doubtful; see the notes after them.", "values": {"formation_energy_eV_per_atom": -1.629, "energy_above_hull_meV_per_atom": 22, "band_gap_eV": 1.26, "gap_is_direct": false, "least_direct_gap_eV": 1.28, "density_g_per_cm3": 2.93, "volume_Å3_per_atom": 25.5, "magnetic_order": "antiferromagnetic", "kind_of_order_is_decided_in_this_method": false, "net_moment_μB_per_formula_unit": 0.0, "dimensions_of_bonding": 3, "is_polar": false, "nearest_neighbours_Å": {"V–Cl": 2.38, "Ag–Cl": 2.65, "K–Cl": 3.16}, "neighbours": {"K": "9 Cl at 3.16 to 3.44 Å", "Ag": "6 Cl (2 at 2.65 and 4 at 2.75 Å) [AgCl₆ octahedron, angles 75 to 105°]", "V": "6 Cl (4 at 2.38 and 2 at 2.45 Å) [VCl₆ octahedron]", "Cl1": "1 V at 2.45 Å, 1 Ag at 2.65 Å (V–Cl–Ag 81°) and 3 K (1 at 3.17 and 2 at 3.44 Å)", "Cl2": "1 V at 2.38 Å, 1 Ag at 2.75 Å (V–Cl–Ag 80°) and 3 K (1 at 3.16, 1 at 3.37 and 1 at 3.42 Å)"}, "shortest_distances_of_other_pairs_Å": {"Ag–V": 3.31, "K–Ag": 3.79}, "lowest_mixture_of_other_formulas": [{"formula": "K3VCl6", "space_group": "P2_1/c", "share_of_atoms": 0.667, "formation_energy_eV_per_atom": -1.991, "structure_is_by_analogy": true}, {"formula": "AgCl", "space_group": "Fm-3m", "share_of_atoms": 0.2, "formation_energy_eV_per_atom": -0.617, "structure_is_from": "the Materials Project"}, {"formula": "VCl3", "space_group": "P-1", "share_of_atoms": 0.133, "formation_energy_eV_per_atom": -1.498, "structure_is_from": "the Materials Project"}], "energy_above_that_mixture_meV_per_atom": 22}, "structure": {"cell": {"a": 11.605, "b": 6.84, "c": 6.613, "beta": 103.7}, "sites": [["K", "4i", 0.328, 0, 0.2625], ["Ag", "2a", 0, 0, 0], ["V", "2c", 0, 0, 0.5], ["Cl", "4i", 0.1716, 0, 0.7985], ["Cl", "8j", 0.088, 0.2458, 0.3302]], "relaxed_in": "r²SCAN+U+rVV10 (U = 1 eV on V)", "before_relaxation": {"source": "a calculated one, made by putting other elements into a structure from the Materials Project or the Crystallography Open Database and relaxing it with the learned potential PET-OMat", "space_group": "P-3m1", "cell": {"a": 7.066, "c": 6.627}, "sites": [["K", "2d", "1/3", "2/3", 0.3264], ["Ag", "1a", 0, 0, 0], ["V", "1b", 0, 0, 0.5], ["Cl", "6i", 0.1604, 0.8396, 0.7098]]}}, "notes_on_the_results": {"notes": ["The lowest orders that were compared lie within 1 meV per magnetic atom of each other, so in this method the crystal would order only below about 10 K, if at all, unless other pairs of spins couple more strongly.", "The crystal's relaxation began in space group P-3m1 with 10 atoms in the primitive cell, and didn't keep that symmetry.", "Through its 6 Cl, Ag shares faces with 2 V. Through its 6 Cl, V shares faces with 2 Ag. That count leaves out K.", "Another structure of this formula, one from Alexandria in space group P-1, lies 17 meV per atom below the crystal. That structure has a formation energy of −1.646 eV per atom and 24.7 Å³ per atom, and is listed with 10 atoms in its primitive cell. On its own mesh of k-points, that structure's gap is 1.5 eV in r²SCAN+U+rVV10 (a full calculation may find another magnetic order, and a gap that differs by about 1 eV).", "The magnetic order is undecided, since the lowest states are too close to rank with confidence.", "The gap depends on the order: in r²SCAN+U+rVV10 and on the same k-points, another state, with a net moment of 2.0 μB per formula unit, has a gap that is 0.06 eV narrower.", "Occupations of the d shells' natural orbitals, out of 1 for each spin, with U = 1 eV on V: V, majority 0.99 × 2, 0.32, 0.25, 0.14 and minority 0.25, 0.21, 0.09, 0.07 × 2.", "The electrons with a U may settle in several states, and this is the lowest that a search found in this cell. The orbitals with a U have less symmetry than the starting structure, and the atoms were free to follow."]}, "run_times": {"relaxation_and_ground_state": ["r²SCAN+U+rVV10 single point (10 atoms, 48 k-points, spin-polarised): 93 s on 4 vCPUs (Intel Xeon).", "r²SCAN+U+rVV10 search for the lowest filling of the orbitals, 3 runs (spin-polarised, light settings): from 55 s (20 atoms, 9 k-points) to 4.0 min (10 atoms, 15 k-points) on 4 vCPUs (Intel Xeon), summing to 7.8 min.", "r²SCAN+U+rVV10 single point, 20 runs: from 6 s (10 atoms, 24 k-points, light settings) to 51 s (10 atoms, 48 k-points, spin-polarised) on 4 vCPUs (Intel Xeon), summing to 9.6 min.", "r²SCAN+U+rVV10 single point, 8 runs (spin-polarised): from 21 s (20 atoms, 18 k-points, light settings) to 55 s (20 atoms, 98 k-points) on 16 vCPUs (Intel Xeon), summing to 4.2 min.", "r²SCAN+U+rVV10 relaxation, 4 runs (10 atoms, spin-polarised): from 16 s (48 k-points, 2 steps) to 32 s (72 k-points, 9 steps) on 16 vCPUs, summing to 94 s.", "r²SCAN+U+rVV10 single point with band energies, 2 runs (20 atoms, 98 k-points, spin-polarised): 46 s (bands at 24 k-points) and 95 s (bands at 55 k-points) on 16 vCPUs (Intel Xeon).", "Together these used 3.4 vCPU-hours."]}}